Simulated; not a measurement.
{"formula": "Zn4Te3Se", "space_group": "P-43m", "property": "Raman spectrum", "method": {"name": "harmonic modes at Γ, from force constants by displacements in r²SCAN+rVV10, and Born charges and Raman tensors by perturbation theory in r²SCAN, with Placzek's formula for a powder's areas at 532 nm and 300 K, off resonance", "program": "The DFT code, with our own scripts for the modes, their symmetries and their areas", "known_error": "In our tests on 40 insulators, half of 110 measured Raman lines were met within 1.4%, and nine in ten within 7%; the line of largest area was the one that is measured strongest in 8 of 10 crystals (whose spectra we took from memory), and no efficiency was set against a measured one."}, "notes": ["Strongest means of largest area. Widths aren't calculated, and a narrow line may stand taller.", "Only a few kinds of bond are examined in naming a mode's motion, so it may also stretch others.", "The values leave out spin–orbit coupling.", "The remaining notes are on the crystal's structure and ground state.", "The gap in r²SCAN+rVV10 is typically 20 to 30% too narrow, by our tests.", "With spin–orbit coupling a gap in r²SCAN+rVV10 is usually too narrow, so it needn't be nearer the real one than the gap without."], "caution": "Some of these results are doubtful; see the notes after them.", "values": {"lines_allowed_by_symmetry": 6, "strongest_line_cm-1": 184, "strongest_line_percent_of_area": 69, "strongest_line_efficiency_1e-9_per_cm_per_sr": 150, "total_efficiency_1e-9_per_cm_per_sr": 220, "lines": [{"frequency_cm-1": 58, "symmetry": "T2", "area_percent_of_strongest": 26, "kinetic_energy_and_motion": "Zn 54%, Te 30%, Se 16%"}, {"frequency_cm-1": 157, "symmetry": "T2", "area_percent_of_strongest": 5, "kinetic_energy_and_motion": "Te 76%, Se 18%"}, {"frequency_cm-1": 184, "symmetry": "A1", "area_percent_of_strongest": 100, "kinetic_energy_and_motion": "Zn 100%; stretches Zn–Se"}, {"frequency_cm-1": 184, "symmetry": "T2", "area_percent_of_strongest": 1, "kinetic_energy_and_motion": "Zn 62%, Te 38%; stretches Zn–Te"}, {"frequency_cm-1": 188, "symmetry": "E", "area_percent_of_strongest": 9, "kinetic_energy_and_motion": "Zn 100%; stretches Zn–Te"}, {"frequency_cm-1": 191, "symmetry": "T2", "area_percent_of_strongest": 5, "kinetic_energy_and_motion": "Se 54%, Zn 43%; stretches Zn–Se"}], "optical_modes_by_where_symmetry_allows_them": {"Raman": "A1 + E", "Raman and infrared": "4T2", "neither Raman nor infrared": "2T1"}, "mean_electronic_permittivity": 7.52}, "structure": {"cell": {"a": 5.974}, "sites": [["Zn", "4e", 0.2406, 0.2406, 0.2406], ["Te", "3c", 0, 0.5, 0.5], ["Se", "1a", 0, 0, 0]], "relaxed_in": "r²SCAN+rVV10", "starting_structure": "an ordered model of a disordered alloy, made by putting other elements into a structure from the Materials Project or the Crystallography Open Database and relaxing it with the learned potential PET-OMat"}, "ground_state": {"method": "r²SCAN+rVV10", "program": "dft", "energy_above_hull_meV_per_atom": 18, "magnetic_order": "none"}, "notes_on_the_results": {"notes": ["In the vibration at 184 cm⁻¹, with the largest move of an atom taken as 0.1 Å, the first-order changes of length include +0.10 Å for Zn–Se (2.49 Å long) and −0.04 Å for Zn–Te (2.62 Å long).", "With a least direct gap of only 1.58 eV in r²SCAN+rVV10, the Raman strengths are rough, and in our test a gap of 1.2 eV gave ZnO the wrong strongest line. They grow fast as a gap narrows, so any error in the gap shows in them, and a laser of 2.33 eV that is near the real gap, or above it, gives other strengths, by resonance.", "Polar modes are given at their transverse frequencies, with only the Raman area that is scattered within about 15 cm⁻¹ of those. Their longitudinal and oblique waves scatter at other frequencies, up to 218 cm⁻¹, and are left out of the lines, the total and the shares.", "A separate calculation of its harmonic spectrum, by frozen waves, found no imaginary mode at its own wavevectors."]}, "run_times": {"this_property": ["r²SCAN+rVV10 finite-difference Γ-point phonons with their ground state (8 atoms, 5×5×5 k-mesh): 26 s on 16 vCPUs (AMD EPYC).", "r²SCAN DFPT permittivity and Born charges with their ground state (8 atoms, 5×5×5 k-mesh, further k-points of its own for the field's response): 55 s on 4 vCPUs (AMD EPYC).", "r²SCAN DFPT Raman tensors and χ⁽²⁾ with their ground state (8 atoms, 4×4×4 k-mesh, 7×7×7 k-mesh for the density and further k-points of its own for the field's response): 5.7 min on 16 vCPUs (AMD EPYC).", "Together these used 1.7 vCPU-hours."]}}